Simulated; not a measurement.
{"formula": "Y2Fe17", "space_group": "R-3m", "property": "magnetic moments under pressure", "method": {"name": "r²SCAN, from cells of slightly less and more volume with the shape and atoms relaxed, at 0 K", "program": "dft", "known_error": "In our tests of r²SCAN on three strongly magnetic metals, the net moment's fall with pressure was within 12% of the measured one in two of them, but three times too small in YFe₂, and in 29 crystals whose d ln m/d ln V was 1 or more, another meta-GGA found no magnetic order in half, and typically differed by a factor of two in the rest."}, "notes": ["The remaining notes are on the crystal's structure and ground state.", "r²SCAN puts the magnetic metals Cr, Fe and Co too low in energy beside many of their compounds, so one that has been made can seem unstable, most of all where that element is among its competing phases.", "r²SCAN can give a metal moments that are too large, or that the real one lacks, and can choose the wrong order."], "values": {"log_moment_slope_with_log_volume": 0.54, "hydrostatic_bulk_modulus_GPa": 140}, "structure": {"cell": {"a": 8.559, "c": 12.355}, "sites": [["Y", "6c", 0, 0, 0.3397], ["Fe", "6c", 0, 0, 0.0966], ["Fe", "9d", 0.5, 0, 0.5], ["Fe", "18f", 0.2925, 0, 0], ["Fe", "18h", 0.1663, 0.8337, 0.1784]], "relaxed_in": "r²SCAN", "starting_structure": "a calculated one from the Materials Project"}, "ground_state": {"method": "r²SCAN", "program": "dft", "energy_above_hull_meV_per_atom": 12, "magnetic_order": "ferromagnetic"}, "notes_on_the_results": {"notes": ["With 2% less and more volume (steps of 0.02 in ln V), and the shape and atoms relaxed, in the same magnetic order, the pressure changes by +2.97 and −2.62 GPa, which is a bulk modulus of 140 GPa. Each 1% of volume changes a by 0.34% and c by 0.33%.", "The integral of the spin density's size, which is 2.73 μB per atom, changes by −1.06% when squeezed and by +1.12% when stretched, so d ln m/d ln V is 0.54. The net moment changes by −0.257 and +0.328 μB per formula unit."]}, "run_times": {"this_property": ["r²SCAN relaxation in a fixed cell, 7 runs (19 atoms, 400 k-points, spin-polarised): from 34 s (1 step) to 76 s (4 steps) on 16 vCPUs (AMD EPYC), summing to 6.4 min."]}}